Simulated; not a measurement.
{"layers_of": "NH", "formula": "HN", "series": "Only the coverage changes.", "face": "TiSi(210)", "about": "Part of a network of reactions for the thermal atomic layer deposition of TiSi on itself. The slab was cut from the crystal at rev-vdW-DF2's lattice (a = 6.520, b = 3.632, c = 4.994 Å), and is 8.2 Å thick, with its lowest 56% of atoms held and Si outermost. In rev-vdW-DF2 it had the lowest surface energy of 38 endings of 9 low-index faces that aren't polar, each in its smallest cell, at chemical potentials midway between those of the film's equilibria with its two neighbouring solids. In rev-vdW-DF2's tests of this slab with Cl, CO and an adatom, a finer k-mesh than the energies' moved an energy of adsorption by up to 0.005 eV (0.3%), a wider cell (where the site was the same) by 0.006 eV (0.4%), and more held layers by 0.03 eV (1.6%), where the percentages are of those energies' mean size.", "method": "Plane-wave PAW DFT in our DFT code. rev-vdW-DF2 made the structures and vibrations, from starts that learned potentials proposed, and r²SCAN+rVV10, optB88-vdW and RPBE are single points on those structures. optB88-vdW is close kin to rev-vdW-DF2, so their agreement shows little. RPBE has no dispersion, so it binds large fragments too weakly, to the slab and to each other. A star marks what is adsorbed. Energies are electronic, with no zero-point energy unless they say so. PET-MAD ran with D3 dispersion. The slab is Ti32Si32, with its lowest 36 atoms held, in a cell of 0.97 nm² by 25 Å, with a dipole correction. Its k-mesh is 2×2 shifted for structures and 3×3 shifted for energies, which are extrapolated from a Gaussian smearing of 0.2 eV. Each energy had a search for lower electronic states. rev-vdW-DF2's also tested for a magnet, and the other methods have spin only where it found one. Each layer is the lowest that was found with every copy whole and touching the slab, and with no atom of the slab over about 1.8 Å from its site. It has to repeat with the cell, so an order that doesn't fit is missed. Copies may not come within bonding distance, of about 1.25 single bonds, except by metal, Si or B atoms, or as bare P. Nothing here tests a layer against breaking up, or against a compound of the film.", "known_errors": ["Against 9 binding energies of H, O and small molecules on Ru, Rh and Ir, derived from measurements, the mean absolute error was 0.33 eV (29% of the mean size) in rev-vdW-DF2, 0.49 (43%) in r²SCAN+rVV10, 0.33 (29%) in optB88-vdW and 0.29 (25%) in RPBE. In rev-vdW-DF2, all of them were too strong. RPBE's error is mostly that of NH₃ and two alkanes, which it binds too weakly or not at all. In rev-vdW-DF2, 7 differences between them of over 0.2 eV (0.61 on average) were 25% off, and 100% had the right sign. So rev-vdW-DF2 missed our pass mark (0.2 eV and 25%, with differences under 50% off and 85% right in sign). Trends between faces are barely tested. No measured case had a halogen, a precursor or a large ligand, or was on Mo or a compound.", "Against the 7 densest layers seen in vacuum on Ru and Rh, the mean absolute error was 0.10 of a layer (17% of the mean size) in rev-vdW-DF2, 0.14 (23%) in r²SCAN+rVV10, 0.10 (17%) in optB88-vdW and 0.08 (14%) in RPBE. Ours end where one more molecule binds by under 30 kT, partly at assumed temperatures, and Cl's and Br's were 56% and 31% too dense in rev-vdW-DF2, though slow sticking may limit the measured ones. Against 2 measured falls of binding with coverage on Ru, the mean absolute error was 0.18 eV (41% of the mean size) in rev-vdW-DF2, 0.15 (34%) in r²SCAN+rVV10, 0.18 (40%) in optB88-vdW and 0.07 (16%) in RPBE. So rev-vdW-DF2 met our pass mark (20% in the layers, and 0.2 eV and 50% in the falls). No measured case was of a large ligand, or on Mo or a compound.", "For 42 random fragments and faces, a search twice as long from another seed differed by 0.010 eV a copy on average over 216 counts (4% of their mean change with coverage), and 0.24 at worst, where no atom of the slab had moved by over 0.8 Å. Where one had, it was 0.037 eV a copy on average over 69 counts (11% of their mean change with coverage), and 0.23 at worst.", "In 54 random cases with no spin in the narrower cells, VASP's r²SCAN+rVV10 gave the changes in a copy's mean energy with coverage within 0.011 eV of this program's on average (2.4% of their mean size), and 0.05 eV at worst."], "search": "At each count the learned potential PET-MAD began 64 to 96 relaxations, of ordered and random arrangements and of changes to the lowest. Another learned potential also ranked the lowest, with short anneals. DFT relaxed up to 4 of each count, and a lower one may exist.", "reaction": "NH3(g) → NH* + H2(g)", "how_to_read": "A further copy's energy is the mean for those added since the row before. Structures have z from the clean slab's highest atom. Distances between copies leave out H. Only the last listed copy vibrates, with everything else still, and it needn't be a typical one.", "clean_face_in_rev-vdW-DF2": {"sides_Å": [[10.96, 0.0], [-4.55, 8.89]], "repeats_of_its_smallest_cell": 2, "work_function_eV": 4.59, "highest_atoms_Å": "Si 6.18 3.92 -0.66; Si 3.90 8.36 -0.66; Si 1.31 2.72 -0.66; Si -0.97 7.17 -0.66; Ti 3.59 3.91 -0.83; Ti 1.31 8.36 -0.83; Ti -0.22 0.63 -0.83; Ti -2.49 5.07 -0.83; Ti 5.59 6.35 -0.42; Ti 7.86 1.90 -0.42; Ti 0.66 5.27 -0.41; Ti 2.94 0.82 -0.42; Si 2.96 6.28 0.00; Si 5.24 1.83 0.00; Si -0.94 3.18 0.00; Si -3.21 7.63 0.00"}, "layers": [{"copies": 1, "per_nm²": 1.0, "each_further_copy_eV": {"rev-vdW-DF2": -0.94, "r²SCAN+rVV10": -0.93, "optB88-vdW": -1.0, "RPBE": -0.41, "range": "0.59 eV, 72% of their mean size (0.07 eV without RPBE)", "signs": "agree"}, "in_rev-vdW-DF2": {"copies_by_their_bonds": {"N to 1 Si and 2 Ti": 1}, "bonds_to_the_slab_Å": {"N–Si": "1.78", "N–Ti": "2.04 to 2.15"}, "mean_bader_charge_e": -1.32, "work_function_eV": 4.3, "largest_move_of_a_slab_atom_Å": 0.2, "the_last_copy's_wavenumbers_cm-1": "311 408 564 572 761 3403", "structure_Å": "N -3.62 6.23 0.73; H -3.50 5.97 1.71"}}, {"copies": 4, "per_nm²": 4.1, "each_further_copy_eV": {"rev-vdW-DF2": -0.84, "r²SCAN+rVV10": -0.81, "optB88-vdW": -0.9, "RPBE": -0.3, "range": "0.60 eV, 84% of their mean size (0.09 eV without RPBE)", "signs": "agree"}, "mean_of_all_copies_eV": {"rev-vdW-DF2": -0.87, "r²SCAN+rVV10": -0.84, "optB88-vdW": -0.92, "RPBE": -0.33}, "in_rev-vdW-DF2": {"copies_by_their_bonds": {"N to 1 Si and 2 Ti": 4}, "bonds_to_the_slab_Å": {"N–Si": "1.78 to 1.79", "N–Ti": "2.03 to 2.17"}, "to_the_nearest_other_copy_Å": "4.99", "mean_bader_charge_e": -1.33, "work_function_eV": 3.48, "largest_move_of_a_slab_atom_Å": 0.28, "the_last_copy's_wavenumbers_cm-1": "294 418 510 570 751 3424", "structure_Å": "N 1.66 6.76 0.75; H 1.55 7.03 1.73; N 3.94 2.32 0.75; H 3.82 2.59 1.73; N 7.39 6.29 0.75; H 7.54 6.04 1.73; N 9.66 1.85 0.75; H 9.82 1.59 1.73"}}, {"copies": 6, "per_nm²": 6.2, "each_further_copy_eV": {"rev-vdW-DF2": -0.47, "r²SCAN+rVV10": -0.49, "optB88-vdW": -0.52, "RPBE": 0.06, "range": "0.58 eV, 151% of their mean size (0.05 eV without RPBE)", "signs": "differ, but only by RPBE's"}, "mean_of_all_copies_eV": {"rev-vdW-DF2": -0.73, "r²SCAN+rVV10": -0.73, "optB88-vdW": -0.79, "RPBE": -0.2}, "in_rev-vdW-DF2": {"copies_by_their_bonds": {"N to 1 Si and 2 Ti": 6}, "bonds_to_the_slab_Å": {"N–Si": "1.73 to 1.78", "N–Ti": "2.04 to 2.24"}, "to_the_nearest_other_copy_Å": "3.00 to 3.33", "mean_bader_charge_e": -1.35, "work_function_eV": 3.1, "largest_move_of_a_slab_atom_Å": 0.28, "the_last_copy's_wavenumbers_cm-1": "271 400 603 634 696 3374", "structure_Å": "N 6.49 0.93 0.81; H 6.52 0.72 1.81; N 3.83 2.32 0.77; H 3.69 2.60 1.74; N 9.69 1.84 0.75; H 9.85 1.61 1.73; N 1.55 6.76 0.77; H 1.41 7.05 1.74; N 7.42 6.28 0.75; H 7.57 6.06 1.73; N 4.22 5.38 0.81; H 4.24 5.17 1.81"}}, {"copies": 8, "per_nm²": 8.2, "each_further_copy_eV": {"rev-vdW-DF2": -0.61, "r²SCAN+rVV10": -0.62, "optB88-vdW": -0.66, "RPBE": -0.08, "range": "0.58 eV, 118% of their mean size (0.05 eV without RPBE)", "signs": "agree"}, "mean_of_all_copies_eV": {"rev-vdW-DF2": -0.7, "r²SCAN+rVV10": -0.7, "optB88-vdW": -0.76, "RPBE": -0.17}, "in_rev-vdW-DF2": {"copies_by_their_bonds": {"N to 1 Si and 2 Ti": 8}, "bonds_to_the_slab_Å": {"N–Si": "1.73 to 1.74", "N–Ti": "2.08 to 2.21"}, "to_the_nearest_other_copy_Å": "3.00 to 3.01", "mean_bader_charge_e": -1.37, "work_function_eV": 2.79, "largest_move_of_a_slab_atom_Å": 0.3, "the_last_copy's_wavenumbers_cm-1": "290 405 620 639 721 3357", "structure_Å": "N 1.34 0.28 0.82; H 1.19 0.43 1.82; N 9.66 1.75 0.79; H 9.80 1.52 1.78; N 3.86 2.36 0.79; H 3.75 2.61 1.78; N 1.59 6.81 0.79; H 1.48 7.06 1.78; N 6.50 0.92 0.81; H 6.53 0.70 1.81; N -0.94 4.73 0.81; H -1.09 4.88 1.82; N 7.38 6.19 0.79; H 7.52 5.96 1.78; N 4.22 5.36 0.81; H 4.26 5.15 1.81"}}, {"copies": 9, "per_nm²": 9.2, "each_further_copy_eV": {"rev-vdW-DF2": -0.03, "r²SCAN+rVV10": 0.02, "optB88-vdW": -0.07, "RPBE": 0.67, "range": "0.74 eV, 375% of their mean size (0.09 eV without RPBE)", "signs": "differ, but only by RPBE's"}, "mean_of_all_copies_eV": {"rev-vdW-DF2": -0.63, "r²SCAN+rVV10": -0.62, "optB88-vdW": -0.68, "RPBE": -0.08}, "in_rev-vdW-DF2": {"copies_by_their_bonds": {"N to 1 Si and 2 Ti": 9}, "bonds_to_the_slab_Å": {"N–Si": "1.71 to 1.80", "N–Ti": "2.04 to 2.25"}, "to_the_nearest_other_copy_Å": "2.67 to 3.01", "mean_bader_charge_e": -1.35, "work_function_eV": 2.75, "largest_move_of_a_slab_atom_Å": 0.32, "the_last_copy's_wavenumbers_cm-1": "283 383 586 645 698 3368", "structure_Å": "N 1.34 0.30 0.83; H 1.19 0.43 1.84; N 6.49 0.90 0.81; H 6.54 0.66 1.81; N -0.96 4.69 0.78; H -1.11 4.84 1.78; N 7.39 6.20 0.80; H 7.52 5.97 1.79; N 1.58 6.86 0.76; H 1.45 7.09 1.75; N 3.87 2.30 0.79; H 3.77 2.53 1.78; N 4.24 5.41 0.82; H 4.28 5.19 1.82; N 1.76 3.87 0.38; H 1.73 3.50 1.34; N 9.60 1.71 0.79; H 9.71 1.50 1.79"}}, {"copies": 10, "per_nm²": 10.3, "each_further_copy_eV": {"rev-vdW-DF2": 0.01, "r²SCAN+rVV10": 0.06, "optB88-vdW": -0.02, "RPBE": 0.72, "range": "0.74 eV, 365% of their mean size (0.08 eV without RPBE)", "signs": "too near zero to tell"}, "mean_of_all_copies_eV": {"rev-vdW-DF2": -0.56, "r²SCAN+rVV10": -0.55, "optB88-vdW": -0.62, "RPBE": 0.0}, "in_rev-vdW-DF2": {"copies_by_their_bonds": {"N to 1 Si and 2 Ti": 10}, "bonds_to_the_slab_Å": {"N–Si": "1.71 to 1.81", "N–Ti": "2.04 to 2.25"}, "to_the_nearest_other_copy_Å": "2.65 to 3.00", "mean_bader_charge_e": -1.34, "work_function_eV": 2.71, "largest_move_of_a_slab_atom_Å": 0.32, "the_last_copy's_wavenumbers_cm-1": "382 469 577 709 779 3341", "structure_Å": "N 1.38 0.26 0.84; H 1.24 0.41 1.85; N 9.56 1.77 0.80; H 9.66 1.58 1.80; N 3.87 2.30 0.80; H 3.76 2.53 1.80; N 1.50 6.82 0.76; H 1.38 7.00 1.76; N 6.49 0.90 0.83; H 6.52 0.67 1.83; N -0.99 4.71 0.77; H -1.14 4.87 1.77; N 7.41 6.16 0.78; H 7.54 5.92 1.76; N 4.17 5.40 0.77; H 4.21 5.19 1.77; N 5.08 8.05 0.37; H 4.76 8.22 1.33; N 1.72 3.83 0.36; H 1.70 3.47 1.32"}}, {"copies": 12, "per_nm²": 12.3, "each_further_copy_eV": {"rev-vdW-DF2": 0.14, "r²SCAN+rVV10": 0.2, "optB88-vdW": 0.12, "RPBE": 0.88, "range": "0.76 eV, 227% of their mean size (0.08 eV without RPBE)", "signs": "agree"}, "mean_of_all_copies_eV": {"rev-vdW-DF2": -0.45, "r²SCAN+rVV10": -0.43, "optB88-vdW": -0.49, "RPBE": 0.15}, "in_rev-vdW-DF2": {"copies_by_their_bonds": {"N to 1 Si and 2 Ti": 12}, "bonds_to_the_slab_Å": {"N–Si": "1.71 to 1.81", "N–Ti": "2.02 to 2.21"}, "to_the_nearest_other_copy_Å": "2.60 to 2.86", "mean_bader_charge_e": -1.32, "work_function_eV": 2.63, "largest_move_of_a_slab_atom_Å": 0.36, "the_last_copy's_wavenumbers_cm-1": "337 393 601 711 764 3350", "structure_Å": "N 1.30 0.24 0.79; H 1.16 0.39 1.79; N -0.57 8.22 0.36; H -0.61 7.84 1.32; N 7.26 3.62 0.36; H 6.93 3.81 1.32; N 1.53 6.74 0.77; H 1.41 6.90 1.78; N 7.30 6.19 0.77; H 7.36 5.99 1.78; N -0.97 4.68 0.79; H -1.11 4.84 1.79; N 9.57 1.74 0.77; H 9.63 1.55 1.78; N 4.99 8.06 0.36; H 4.66 8.25 1.32; N 6.43 0.92 0.79; H 6.47 0.72 1.80; N 4.16 5.36 0.79; H 4.20 5.17 1.80; N 1.70 3.77 0.36; H 1.67 3.40 1.32; N 3.80 2.30 0.77; H 3.68 2.46 1.78"}}, {"copies": 14, "per_nm²": 14.4, "mean_of_all_copies_eV": {"rev-vdW-DF2": -0.36, "r²SCAN+rVV10": -0.35, "optB88-vdW": -0.44, "RPBE": 0.17}, "in_rev-vdW-DF2": {"copies_by_their_bonds": {"N to 1 Si and 2 Ti": 10, "N to 2 Si and 1 Ti": 2, "N to 1 Si": 2}, "bonds_to_the_slab_Å": {"N–Si": "1.62 to 1.84", "N–Ti": "1.99 to 2.22"}, "to_the_nearest_other_copy_Å": "2.53 to 2.92", "mean_bader_charge_e": -1.34, "work_function_eV": 4.74, "largest_move_of_a_slab_atom_Å": 1.63, "the_last_copy_is_bonded": "N to 1 Si", "the_last_copy's_wavenumbers_cm-1": "156 209 392 622 847 3508", "structure_Å": "N 1.65 3.74 0.33; H 1.56 3.45 1.31; N -1.09 4.67 0.71; H -1.25 4.91 1.70; N 9.43 1.73 0.69; H 9.41 1.59 1.70; N 1.14 0.24 0.90; H 0.82 0.88 1.64; N 3.87 2.24 0.67; H 3.26 2.47 1.48; N 1.43 6.69 0.75; H 1.40 6.75 1.78; N 5.04 8.02 0.39; H 4.77 8.18 1.37; N 4.12 5.34 0.70; H 4.19 5.08 1.69; N 6.56 3.22 0.73; H 7.01 3.86 1.38; N 7.40 6.24 0.71; H 7.21 5.67 1.55; N 5.04 2.39 3.13; H 5.64 2.31 3.95; N -1.20 7.91 0.66; H -0.38 7.76 1.25; N 6.24 0.66 0.91; H 6.67 0.11 1.65; N -2.69 7.12 3.11; H -2.36 7.67 3.90"}}, {"copies": 16, "per_nm²": 16.4, "mean_of_all_copies_eV": {"rev-vdW-DF2": -0.25, "r²SCAN+rVV10": -0.25, "optB88-vdW": -0.35, "RPBE": 0.25}, "in_rev-vdW-DF2": {"copies_by_their_bonds": {"N to 1 Si and 2 Ti": 10, "N to 1 Si": 4, "N to 2 Si and 1 Ti": 2}, "bonds_to_the_slab_Å": {"N–Si": "1.61 to 1.84", "N–Ti": "1.97 to 2.24"}, "to_the_nearest_other_copy_Å": "2.45 to 2.88", "mean_bader_charge_e": -1.32, "work_function_eV": 5.27, "largest_move_of_a_slab_atom_Å": 1.6, "the_last_copy_is_bonded": "N to 1 Si and 2 Ti", "the_last_copy's_wavenumbers_cm-1": "350 471 688 801 971 3184", "structure_Å": "N 3.80 2.21 0.68; H 3.19 2.35 1.51; N 0.28 2.38 2.44; H 0.64 2.88 3.25; N 1.05 0.22 0.81; H 0.81 0.94 1.58; N 4.29 5.32 0.73; H 4.76 4.77 1.47; N 1.64 6.81 0.52; H 1.10 7.15 1.34; N -1.14 4.58 0.80; H -1.31 5.15 1.65; N 9.34 1.74 0.62; H 9.19 1.15 1.45; N 5.05 2.50 3.06; H 5.59 2.35 3.91; N 3.02 7.02 2.76; H 3.47 6.86 3.66; N -1.23 7.94 0.66; H -0.49 7.93 1.36; N 6.53 3.21 0.68; H 7.02 3.81 1.36; N 4.87 7.98 0.37; H 4.48 7.94 1.34; N 6.21 0.66 0.87; H 6.65 0.07 1.60; N 7.39 6.22 0.62; H 7.17 5.68 1.48; N -2.70 7.04 2.99; H -2.52 7.53 3.87; N 1.95 4.45 1.12; H 1.72 3.65 1.73"}}, {"copies": 18, "per_nm²": 18.5, "mean_of_all_copies_eV": {"rev-vdW-DF2": -0.06, "r²SCAN+rVV10": -0.07, "optB88-vdW": -0.14, "RPBE": 0.5}, "in_rev-vdW-DF2": {"copies_by_their_bonds": {"N to 1 Si and 2 Ti": 12, "N to 1 Si": 2, "N to 2 Si and 1 Ti": 2, "N to 1 Si and 1 Ti": 2}, "bonds_to_the_slab_Å": {"N–Si": "1.62 to 1.84", "N–Ti": "1.91 to 2.41"}, "to_the_nearest_other_copy_Å": "2.46 to 2.64", "mean_bader_charge_e": -1.28, "work_function_eV": 4.93, "largest_move_of_a_slab_atom_Å": 1.65, "the_last_copy_is_bonded": "N to 1 Si and 2 Ti", "the_last_copy's_wavenumbers_cm-1": "383 520 673 801 973 3390", "structure_Å": "N 7.50 5.94 0.61; H 7.32 5.55 1.54; N 9.77 1.49 0.60; H 9.60 1.11 1.54; N 5.41 2.27 3.18; H 4.96 1.95 4.04; N 3.14 6.73 3.18; H 2.68 6.43 4.04; N 4.11 7.11 0.76; H 4.42 7.76 1.48; N 6.38 2.66 0.76; H 6.70 3.31 1.48; N 2.61 4.83 0.83; H 2.05 4.22 1.47; N 0.33 9.27 0.82; H -0.25 8.67 1.46; N 8.63 3.67 0.80; H 8.33 3.90 1.76; N 6.37 8.12 0.80; H 6.06 8.36 1.75; N -0.98 5.86 0.30; H -1.14 6.09 1.28; N 1.30 1.41 0.30; H 1.14 1.65 1.28; N 5.05 4.71 0.25; H 4.94 4.56 1.26; N 7.32 0.26 0.25; H 7.21 0.12 1.26; N -1.88 8.28 1.74; H -2.25 8.84 2.52; N 0.39 3.84 1.70; H 0.02 4.38 2.49; N 1.30 6.91 0.85; H 0.61 7.18 1.55; N 3.58 2.47 0.85; H 2.88 2.73 1.55"}}], "denser_layers": "With 19 copies PET-MAD's relaxations left no such layer: two copies came within bonding distance (30 starts); one of the slab's atoms left its site (2 starts). DFT didn't try that count. So the last row is where the search ended, and a real layer may saturate before or after it.", "whether_the_methods_agree_on_further_copies": {"margin_eV": 0.05, "on_each_member's_sign": {"agree": 4, "disagree": 2, "too_close_to_tell": 1}, "on_each_pair's_order": {"agree": 20, "disagree": 0, "too_close_to_tell": 1}}, "doubts": ["Some of these results are doubtful; see the notes after them."], "notes_on_the_results": {"doubts": ["With 14, 16, 18 in the cell, atoms of the slab move by up to 1.6 Å, which the listed structures don't show. So those energies include a lifting of atoms or a rebuilding of the face, which wasn't searched for itself. They can lie several eV a cell above the lowest, so no further copy's energy is listed between such a row and the next."]}, "run_times": ["a search for a fragment's layers with the learned potential PET-MAD (104 atoms): 2,767 s on 16 vCPUs (AMD EPYC).", "anneals by molecular dynamics, and relaxations with a learned potential, and not DFT, 10 runs (66 to 100 atoms): 95 to 174 s each on one shared H100.", "relaxations with a learned potential, and not DFT, 10 runs (66 to 100 atoms): 1 to 2 s each on one shared H100.", "rev-vdW-DF2 relaxation of a slab in our DFT code, 34 runs (64 to 100 atoms): 32 to 194 s each on 16 vCPUs (AMD EPYC, Intel Xeon).", "rev-vdW-DF2 single point on a slab in our DFT code, with a search for lower electronic states, 12 runs (64 to 100 atoms): 60 to 657 s each on 16 vCPUs (AMD EPYC, Intel Xeon).", "r²SCAN+rVV10 single point on a slab in our DFT code, with a search for lower electronic states, 11 runs (64 to 100 atoms): 96 to 346 s each on 16 vCPUs (AMD EPYC, Intel Xeon).", "optB88-vdW single point on a slab in our DFT code, with a search for lower electronic states, 11 runs (64 to 100 atoms): 30 to 72 s each on 16 vCPUs (AMD EPYC, Intel Xeon).", "RPBE single point on a slab in our DFT code, with a search for lower electronic states, 11 runs (64 to 100 atoms): 24 to 61 s each on 16 vCPUs (AMD EPYC, Intel Xeon).", "rev-vdW-DF2 force constants of an adsorbate by finite differences in our DFT code, 10 runs (66 to 100 atoms): 107 to 276 s each on 16 vCPUs (AMD EPYC, Intel Xeon)."]}